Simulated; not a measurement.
{"formula": "Ta3Cr3N", "space_group": "Fd-3m", "property": "barrier to an atom's migration", "of": {"atom": "N", "mechanism": "vacancy", "path": "the easiest"}, "method": {"name": "r²SCAN in a supercell, on paths from nudged elastic bands in the learned potential PET-OMat", "program": "The DFT code, with UPET 0.3.1 and ASE 3.30 for the paths", "known_error": ""}, "notes": ["The barrier is the least energy, above the lowest form of one isolated vacancy, at which the hops that were found join into an endless path. The energy to make the vacancy, its binding to other defects, and zero-point motion are left out.", "The supercell has 112 atoms and repeats every 11.4 Å, with the crystal's lattice held. The vacancy is neutral, since the crystal is a metal.", "The potential's own figures and the size corrections come from structures that the learned potential PET-OMat relaxed and DFT didn't. The potential was trained on PBE.", "Each energy has its own size correction, for the strain between the defect and its periodic copies, which the potential finds in a cell of 224 atoms.", "PET-OMat takes no spins as input, and learned mostly from parallel ones.", "The search follows a limited number of forms and hops, and can miss a lower path.", "Fixed settings of the search for hops, unless a run says otherwise: BFGS relaxes the defect's forms to 0.015 eV/Å or for 150 steps, whichever comes first. Each hop is first relaxed halfway along, in up to 5 of the roomiest ways past the atoms in between. Only hops that may bear on a barrier, and a few more, get a band, by one of those ways. Another way gets one only if its middle lies below that band's top, so a lower way can be missed. A band starts with 5 to 9 images between its ends, and has springs of 1 eV/Å² and the improved tangent. FIRE moves it to 0.3 eV/Å or for 25 steps, and then, with its top image climbing and looser limits for the others, to 0.04 eV/Å or for 80 steps. A band that passes a resting place is split there. A top image that hasn't settled is then moved on its own, by BFGS. A hop is given up if its ends relax to other places, if over 0.12 eV/Å is left on its top image, or if an atom jumps over 2.2 Å between images. In a larger cell BFGS relaxes each form and saddle to 0.01 eV/Å or for 110 steps, with a saddle kept from moving along its unstable mode, or along its band if none is found. It counts as lost there if its fastest atom's distance to one of its 4 nearest neighbours changes by over 0.3 Å. Any band still running 120 minutes into the search is stopped, and so is any relaxation at 180 minutes.", "Fixed settings of the denser bands in PET-OMat: up to 12 hops that still have no saddle, and may decide the easiest path or the barrier that was asked for, get such bands from two starts, and keep the lower. Those have 7 to 35 images between their ends, whatever number the run has set, and springs of 5 eV/Å². FIRE moves them whole for up to 250 steps, and only then do their top images climb, by BFGS. They are given up 220 minutes into the search, and in this potential the search's other two limits on time are 180 minutes longer than usual.", "Fixed settings of DFT's correction of a hop: it takes up to 10 quasi-Newton steps, which start from the potential's force constants and move no atom over 0.2 Å. They end once the next is predicted to change the energy by under 0.02 eV, or 0.06 after the last that is allowed, and that change is added. A saddle whose first forces reach 0.15 eV/Å (rms) is also tested by a step off it, if any step is left.", "The values leave out spin–orbit coupling.", "The remaining notes are on the crystal's structure and ground state.", "r²SCAN can give a metal moments that are too large, or that the real one lacks, and can choose the wrong order.", "r²SCAN puts the magnetic metals Cr, Fe and Co too low in energy beside many of their compounds, so this crystal's energy above the hull may be too high."], "structure": {"origin_choice": 2, "cell": {"a": 11.407}, "sites": [["Ta", "48f", 0.4321, 0.125, 0.125], ["Cr", "16c", 0, 0, 0], ["Cr", "32e", 0.2042, 0.2042, 0.2042], ["N", "16d", 0.5, 0.5, 0.5]], "relaxed_in": "r²SCAN", "starting_structure": "a calculated one from the Materials Project"}, "values": {"barrier_eV": 3.29, "path_crosses_the_crystal": "in all three directions", "hops_calculated_in_DFT": [{"between": "two N sites", "length_Å": 4.03, "direction": "along ⟨110⟩", "saddle_above_the_lowest_form_eV": 3.29}], "neighbours_of_the_moving_atom": {"at_the_limiting_saddle": "3 Ta at 1.92 to 2.10 Å and 1 Cr at 2.21 Å", "nearest_other_atom_there": "Ta at 2.64 Å", "nearest_Ta_there_had_they_not_moved": "1.60 to 2.18 Å", "nearest_Ta_when_it_is_on_its_lattice_site": "6 at 2.16 Å"}, "size_correction_in_the_barrier_eV": -0.01, "by_the_learned_potential_alone": {"barrier_eV": 2.76, "energies_along_the_limiting_hop_without_size_correction_eV": [0.01, 0.17, 0.83, 1.75, 2.48, 2.76, 2.7, 2.54, 2.48, 2.61, 2.67, 2.46, 1.98, 1.26, 0.76, 0.71, 1.09, 1.82, 2.37, 2.62, 2.63, 2.5, 2.55, 2.71, 2.77, 2.47, 1.73, 0.81, 0.16, 0.0], "limiting_hop_bows_by_Å": 1.2}}, "ground_state": {"method": "r²SCAN", "program": "dft", "energy_above_hull_meV_per_atom": 40, "magnetic_order": "ferrimagnetic"}, "notes_on_the_results": {"notes": ["In the potential, and before any correction for the cell's size, the limiting hop has a resting place on the way, 2.06 eV below the saddle.", "The supercell's net moment is 10.1 μB with the vacancy at rest, and 9.6 at the saddle. Each was started from one pattern of spins, and other states of the spins or orbitals, which weren't searched, could shift the barrier.", "On the potential's vacancy and saddle, r²SCAN found forces of 0.15 eV/Å (rms). Relaxing them in r²SCAN moved atoms by up to 0.12 Å. That took 1 step for the vacancy and 1 step for the saddle.", "In the supercell the potential has 2.77 eV for the saddle that limits its own easiest path, and on the same structures, with no atom moved, a second potential, MACE-MPA-0, has 2.47 eV."]}, "run_times": {"this_property": ["The learned potential PET-OMat, relaxations and nudged elastic bands for a vacancy's hops, then single points of the smaller cell in MACE-MPA-0 (111 atoms, at least 1 path, minima and saddles relaxed again with 223 atoms): 46 min on 16 vCPUs (AMD EPYC).", "The learned potential PET-OMat, finite-difference Hessian to precondition DFT's steps, 2 runs (111 atoms): 2.0 to 2.1 min each on 4 vCPUs (AMD EPYC).", "r²SCAN single point, 2 runs (111 atoms, 54 k-points, spin-polarised): 3.4 to 3.7 min each on 16 vCPUs (AMD EPYC).", "r²SCAN single point, 3 runs (111 atoms, 54 k-points, spin-polarised): 11 to 12 min each on 32 vCPUs (AMD EPYC), summing to 35 min.", "Together these used 33 vCPU-hours."]}}